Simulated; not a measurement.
{"formula": "Sr2ErReO6", "space_group": "Fm-3m", "property": "orbital make-up of the electronic states", "method": {"name": "r²SCAN, with Löwdin's projections of the states", "program": "our DFT code", "known_error": "In our tests on 61 crystals, our DFT code and VASP agreed within 0.05 eV on a centre and 1 point on a share nine times in ten, but another choice of orbitals often changes a share by 10 to 60% of itself, and typically moves a centre by 0.1 eV, or by 0.3 for an early metal's d and 0.7 for a metal's p."}, "notes": ["Our DFT code projects the states on free atoms' orbitals, made orthogonal by Löwdin's method, and our own script averages over energy, so counts and shares are approximate.", "A shell's centre is the mean energy of the middle 80% of its filled states, over all its element's atoms, and its marks are the means around their 10% and 90% points. Its count includes its share of the bonds, so a formally empty shell has one too.", "What a shell has below the lowest energy that is counted, as in the 2s bands of N, O and F, is left out, so its count can be short.", "Energies are from the Fermi level, and states are counted down to −12 eV. A shell may have gaps between its marks, so its centre is a mean and needn't be a level. Weight in a distant band can pull a mark far out, and the centre too.", "Densities of states are of both spins, and are converged to about 5%, except beside narrow peaks and in dips. Those at the Fermi level are averaged over about 0.1 eV, so beside a steep edge they take in its tail.", "The rest of the states lies in shells that aren't named, such as most elements' outer s, or in no orbital, as between the atoms. Most metals' empty p shells aren't projected on, so their neighbours' counts and shares take in part of that weight.", "The empty d shell of Sr is projected on for the shares, and not for the counts.", "The d shells of Sr and Er are wide enough to take in part of the neighbours' states, so their weight in the filled states and at the Fermi level can be too high.", "These states are calculated without spin–orbit coupling, which would split Re 5d.", "The remaining notes are on the crystal's structure and ground state.", "Er is calculated as trivalent, with its 4f electrons held in the core, so their moment and levels are left out. Its PAW file is pslibrary's, regenerated with an added f projector that was set by agreement with VASP.", "Without a U, r²SCAN can turn an insulating oxide or halide with moments into a metal.", "The ground state's values with spin–orbit coupling are our DFT code's without it, plus the changes that VASP finds in r²SCAN, since our DFT code can't add it with our PAW files that hold 4f electrons in the core.", "The magnetic orders were compared without spin–orbit coupling, which is strong on Re, and can change which is lowest.", "r²SCAN can give a metal moments that are too large, or that the real one lacks, and can choose the wrong order."], "caution": "The crystal's structure or ground state is in some doubt; see the notes after the results.", "structure": {"cell": {"a": 8.225}, "sites": [["Sr", "8c", 0.25, 0.25, 0.25], ["Er", "4a", 0, 0, 0], ["Re", "4b", 0.5, 0.5, 0.5], ["O", "24e", 0.2632, 0, 0]], "relaxed_in": "r²SCAN", "starting_structure": "a calculated one from the Materials Project"}, "values": {"filled_shells": {"Er 5d": {"electrons_per_atom": 1.4, "centre_eV": -5.2, "lower_mark_eV": -7.2, "upper_mark_eV": -2.4}, "Re 5d": {"electrons_per_atom": 4.3, "centre_eV": -5.25, "lower_mark_eV": -7.3, "upper_mark_eV": -0.2}, "O 2p": {"electrons_per_atom": 5.0, "centre_eV": -4.67, "lower_mark_eV": -6.9, "upper_mark_eV": -3.1}}, "states_at_the_fermi_level_per_eV_per_atom": 0.33, "mean_states_per_eV_per_atom_in_ranges_from_the_fermi_level": {"−1.5 to 0 eV": 0.13, "−0.3 to 0 eV": 0.34, "0 to 0.3 eV": 0.26, "0 to 1.5 eV": 0.19}, "shares_at_the_fermi_level_percent": {"Re 5d": 57, "O 2p": 34, "Sr 4d": 4, "Er 5d": 1, "the rest": 3}, "states_at_the_fermi_level_per_eV_per_atom_of_its_element": {"Sr 4d": 0.07, "Er 5d": 0.04, "Re 5d": 1.9, "O 2p": 0.19}}, "ground_state": {"method": "r²SCAN", "program": "our DFT code", "energy_above_hull_meV_per_atom": 44, "magnetic_order_without_4f_moments": "ferromagnetic", "kind_of_order_is_decided_in_this_method": false}, "notes_on_the_results": {"notes": ["Within 1.5 eV of the Fermi level the density of states, per eV and atom and averaged over about 0.1 eV, is highest (0.37) at −0.05 eV. It stays above half of that from −0.42 to +0.33 eV. Unaveraged, it is under 0.002, as in a gap or a very light band, from about −2.57 to −1.02 eV.", "The remaining notes are on the crystal's structure and ground state.", "The magnetic order is undecided, since the lowest states are too close to rank with confidence.", "The Re ions lie on a symmetry axis and, by a rough count from the net moment, may have their d level partly filled. Uniform strains that split it led to no clearly lower state, but no run started from a Jahn–Teller distortion that alternates from ion to ion. So r²SCAN could have missed a gap that needs such a distortion, or an order of the orbitals or charges.", "Spin–orbit coupling takes the ground state's density of states at the Fermi level from 0.33 to 0.21 per eV per atom."]}, "run_times": {"this_property": ["Our DFT code, r²SCAN single point with density of states, 2 runs (10 atoms, 8×8×8 k-mesh, 14×14×14 k-mesh for the density of states, spin-polarised): 16 to 18 s each on 16 vCPUs (AMD EPYC).", "Of these, the runs added for the analysis of the shells (methods run: r²SCAN) used 4.8 vCPU-minutes.", "Of these, the runs added for the analysis of the Fermi level (methods run: r²SCAN) used 4.3 vCPU-minutes.", "A calculation may also rest on runs that weren't added for it."]}}